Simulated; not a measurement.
{"formula": "CoPdO2", "space_group": "R-3m", "property": "the elastic constants, and the bulk, shear and Young's moduli", "method": {"name": "small strains, starting from the crystal as relaxed in r²SCAN", "program": "our DFT code", "run_in": "r²SCAN", "as_run": ["Our DFT code strained the relaxed crystal, in r²SCAN."], "in_general": "The cell is strained slightly along each independent direction, its atoms are relaxed, and the elastic constants are read from the stresses, in the ground state's own method and magnetic order. The moduli are Hill's means for a dense polycrystal at 0 K. They say how a perfect crystal gives at first, and nothing of when it yields or breaks. Our DFT code, VASP or ABINIT gives the forces and stresses, and our own scripts fit the constants to them. Outside our DFT code they also relax the atoms, and they correct VASP's stress for its cutoff."}, "notes": ["Our DFT code strained the relaxed crystal, in r²SCAN."], "structure": {"cell": {"a": 2.825, "c": 17.749}, "sites": [["Co", "3a", 0, 0, 0], ["Pd", "3b", 0, 0, 0.5], ["O", "6c", 0, 0, 0.3874]], "relaxed_in": "r²SCAN", "starting_structure": "a calculated one from the Materials Project"}, "values": {"bulk_modulus_in_GPa": 229, "shear_modulus_in_GPa": 97, "Young's_modulus_in_GPa": 254}, "notes_on_the_results": {"notes": ["Elastic constants in GPa (atoms relaxed under strains of about 2%, x along a and y in the plane of a and b): C₁₁ = 351, C₁₂ = 131, C₁₃ = 140, C₃₃ = 597, C₄₄ = 60.7, C₁₄ = −4.8.", "A polycrystal, by Hill's mean: bulk modulus 229 GPa, shear modulus 96.6 GPa, Young's modulus 254 GPa, Poisson's ratio 0.32."]}, "run_times": {"this_calculation": ["Our DFT code, r²SCAN relaxation in a fixed cell for the elastic constants, 4 runs (4 atoms, 26×26×26 k-mesh): from 72 s (3 steps) to 2.8 min (4 steps) on 16 vCPUs, summing to 7.5 min."]}}